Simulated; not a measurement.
{"formula": "Bi2MgPtO6", "space_group": "P2_1/c", "property": "infrared spectrum", "method": {"name": "r²SCAN, from the harmonic vibrations at Γ and the Born charges", "program": "dft", "known_error": "In our tests of r²SCAN on 200 measured infrared and Raman lines of 41 crystals, half of the frequencies were within 1.6% and nine in ten within 7%, soft ones worst, but no intensity was compared with a measurement."}, "notes": ["By symmetry, the optical modes are 12Ag + 12Bg, seen in Raman spectra alone; and 17Au + 16Bu, seen in infrared spectra alone.", "Only a few kinds of bond are examined in naming a mode's motion, so it may also stretch others.", "The lines are at their harmonic, transverse frequencies. Stability away from Γ wasn't calculated. Intensities are areas, averaged over directions and for a mole of the formula as it's written. A relative one has the largest as 100, and is null where symmetry forbids the line. Brackets give the direction of the field that is absorbed. Only the main shares of the kinetic energy are given.", "The values leave out spin–orbit coupling.", "The remaining notes are on the crystal's structure and ground state.", "In our tests on compounds of Rh, Ir, Pd, Pt or Au with oxygen or a halogen, the gap in r²SCAN was typically 30 to 50% narrower than HSE06's, which may itself be too wide.", "With spin–orbit coupling a gap in r²SCAN is usually too narrow, so it needn't be nearer the real one than the gap without."], "structure": {"cell": {"a": 5.541, "b": 5.76, "c": 9.509, "beta": 123.99}, "sites": [["Bi", "4e", 0.2332, 0.0658, 0.7281], ["Mg", "2a", 0, 0, 0], ["Pt", "2d", 0.5, 0, 0.5], ["O", "4e", 0.1632, 0.0387, 0.2563], ["O", "4e", 0.2076, 0.6806, 0.0215], ["O", "4e", 0.3447, 0.2259, 0.0615]], "relaxed_in": "r²SCAN", "starting_structure": "a calculated one from the Alexandria database"}, "values": {"infrared_active_lines": 33, "strongest_line_cm-1": 366, "its_intensity_km_per_mol": 1072, "total_intensity_km_per_mol": 8291, "highest_polar_longitudinal_frequency_cm-1": 628, "lines": [{"frequency_cm-1": 67, "symmetry": "Au (∥ b)", "relative_intensity": 0, "raman_active": false, "kinetic_energy": "Bi 95%"}, {"frequency_cm-1": 77, "symmetry": "Bg", "relative_intensity": null, "raman_active": true, "kinetic_energy": "Bi 99%"}, {"frequency_cm-1": 77, "symmetry": "Ag", "relative_intensity": null, "raman_active": true, "kinetic_energy": "Bi 98%"}, {"frequency_cm-1": 81, "symmetry": "Au (∥ b)", "relative_intensity": 0, "raman_active": false, "kinetic_energy": "Bi 69%, Pt 23%"}, {"frequency_cm-1": 98, "symmetry": "Ag", "relative_intensity": null, "raman_active": true, "kinetic_energy": "Bi 93%"}, {"frequency_cm-1": 100, "symmetry": "Bu (⊥ b)", "relative_intensity": 5, "raman_active": false, "kinetic_energy": "Bi 91%"}, {"frequency_cm-1": 111, "symmetry": "Bu (⊥ b)", "relative_intensity": 22, "raman_active": false, "kinetic_energy": "Pt 56%, Bi 23%, O 18%"}, {"frequency_cm-1": 111, "symmetry": "Au (∥ b)", "relative_intensity": 39, "raman_active": false, "kinetic_energy": "Pt 48%, Bi 37%"}, {"frequency_cm-1": 115, "symmetry": "Bg", "relative_intensity": null, "raman_active": true, "kinetic_energy": "Bi 96%"}, {"frequency_cm-1": 117, "symmetry": "Ag", "relative_intensity": null, "raman_active": true, "kinetic_energy": "Bi 99%"}, {"frequency_cm-1": 129, "symmetry": "Bu (⊥ b)", "relative_intensity": 52, "raman_active": false, "kinetic_energy": "Bi 41%, Pt 40%, O 16%"}, {"frequency_cm-1": 138, "symmetry": "Bg", "relative_intensity": null, "raman_active": true, "kinetic_energy": "Bi 89%"}, {"frequency_cm-1": 142, "symmetry": "Bu (⊥ b)", "relative_intensity": 19, "raman_active": false, "kinetic_energy": "Pt 58%, Bi 23%, O 16%"}, {"frequency_cm-1": 154, "symmetry": "Au (∥ b)", "relative_intensity": 0, "raman_active": false, "kinetic_energy": "Pt 43%, Bi 24%, O 17%"}, {"frequency_cm-1": 161, "symmetry": "Au (∥ b)", "relative_intensity": 0, "raman_active": false, "kinetic_energy": "Pt 85%"}, {"frequency_cm-1": 228, "symmetry": "Ag", "relative_intensity": null, "raman_active": true, "kinetic_energy": "O 94%"}, {"frequency_cm-1": 261, "symmetry": "Bg", "relative_intensity": null, "raman_active": true, "kinetic_energy": "O 91%"}, {"frequency_cm-1": 262, "symmetry": "Au (∥ b)", "relative_intensity": 7, "raman_active": false, "kinetic_energy": "Mg 69%, O 23%"}, {"frequency_cm-1": 270, "symmetry": "Bg", "relative_intensity": null, "raman_active": true, "kinetic_energy": "O 98%"}, {"frequency_cm-1": 273, "symmetry": "Bu (⊥ b)", "relative_intensity": 22, "raman_active": false, "kinetic_energy": "Mg 80%", "motion": "stretches Mg–O"}, {"frequency_cm-1": 274, "symmetry": "Ag", "relative_intensity": null, "raman_active": true, "kinetic_energy": "O 97%"}, {"frequency_cm-1": 279, "symmetry": "Au (∥ b)", "relative_intensity": 0, "raman_active": false, "kinetic_energy": "Mg 74%, O 15%"}, {"frequency_cm-1": 282, "symmetry": "Bu (⊥ b)", "relative_intensity": 0, "raman_active": false, "kinetic_energy": "Mg 78%", "motion": "stretches Mg–O"}, {"frequency_cm-1": 287, "symmetry": "Ag", "relative_intensity": null, "raman_active": true, "kinetic_energy": "O 99%"}, {"frequency_cm-1": 291, "symmetry": "Bu (⊥ b)", "relative_intensity": 44, "raman_active": false, "kinetic_energy": "O 84%"}, {"frequency_cm-1": 294, "symmetry": "Ag", "relative_intensity": null, "raman_active": true, "kinetic_energy": "O 100%"}, {"frequency_cm-1": 312, "symmetry": "Bg", "relative_intensity": null, "raman_active": true, "kinetic_energy": "O 99%"}, {"frequency_cm-1": 320, "symmetry": "Au (∥ b)", "relative_intensity": 56, "raman_active": false, "kinetic_energy": "O 83%"}, {"frequency_cm-1": 320, "symmetry": "Au (∥ b)", "relative_intensity": 20, "raman_active": false, "kinetic_energy": "O 74%, Mg 21%"}, {"frequency_cm-1": 321, "symmetry": "Bu (⊥ b)", "relative_intensity": 63, "raman_active": false, "kinetic_energy": "O 76%, Mg 19%"}, {"frequency_cm-1": 329, "symmetry": "Bg", "relative_intensity": null, "raman_active": true, "kinetic_energy": "O 99%"}, {"frequency_cm-1": 340, "symmetry": "Au (∥ b)", "relative_intensity": 10, "raman_active": false, "kinetic_energy": "O 70%, Mg 21%"}, {"frequency_cm-1": 353, "symmetry": "Bu (⊥ b)", "relative_intensity": 31, "raman_active": false, "kinetic_energy": "O 93%"}, {"frequency_cm-1": 355, "symmetry": "Bg", "relative_intensity": null, "raman_active": true, "kinetic_energy": "O 98%"}, {"frequency_cm-1": 356, "symmetry": "Au (∥ b)", "relative_intensity": 32, "raman_active": false, "kinetic_energy": "Mg 55%, O 43%", "motion": "stretches Mg–O"}, {"frequency_cm-1": 358, "symmetry": "Ag", "relative_intensity": null, "raman_active": true, "kinetic_energy": "O 100%"}, {"frequency_cm-1": 363, "symmetry": "Bu (⊥ b)", "relative_intensity": 3, "raman_active": false, "kinetic_energy": "Mg 83%", "motion": "stretches Mg–O"}, {"frequency_cm-1": 366, "symmetry": "Bu (⊥ b)", "relative_intensity": 100, "raman_active": false, "kinetic_energy": "O 78%, Pt 18%"}, {"frequency_cm-1": 380, "symmetry": "Au (∥ b)", "relative_intensity": 12, "raman_active": false, "kinetic_energy": "O 81%"}, {"frequency_cm-1": 394, "symmetry": "Ag", "relative_intensity": null, "raman_active": true, "kinetic_energy": "O 100%"}, {"frequency_cm-1": 399, "symmetry": "Au (∥ b)", "relative_intensity": 4, "raman_active": false, "kinetic_energy": "O 92%"}, {"frequency_cm-1": 404, "symmetry": "Bu (⊥ b)", "relative_intensity": 36, "raman_active": false, "kinetic_energy": "O 84%"}, {"frequency_cm-1": 460, "symmetry": "Au (∥ b)", "relative_intensity": 3, "raman_active": false, "kinetic_energy": "O 83%, Mg 15%", "motion": "stretches Mg–O"}, {"frequency_cm-1": 471, "symmetry": "Bu (⊥ b)", "relative_intensity": 22, "raman_active": false, "kinetic_energy": "O 97%"}, {"frequency_cm-1": 473, "symmetry": "Bg", "relative_intensity": null, "raman_active": true, "kinetic_energy": "O 99%"}, {"frequency_cm-1": 527, "symmetry": "Bu (⊥ b)", "relative_intensity": 33, "raman_active": false, "kinetic_energy": "O 91%", "motion": "stretches Pt–O"}, {"frequency_cm-1": 531, "symmetry": "Au (∥ b)", "relative_intensity": 31, "raman_active": false, "kinetic_energy": "O 90%", "motion": "stretches Pt–O"}, {"frequency_cm-1": 551, "symmetry": "Bu (⊥ b)", "relative_intensity": 60, "raman_active": false, "kinetic_energy": "O 92%", "motion": "stretches Pt–O"}, {"frequency_cm-1": 556, "symmetry": "Au (∥ b)", "relative_intensity": 17, "raman_active": false, "kinetic_energy": "O 91%", "motion": "stretches Pt–O"}, {"frequency_cm-1": 572, "symmetry": "Bg", "relative_intensity": null, "raman_active": true, "kinetic_energy": "O 100%", "motion": "stretches Pt–O"}, {"frequency_cm-1": 573, "symmetry": "Ag", "relative_intensity": null, "raman_active": true, "kinetic_energy": "O 100%", "motion": "stretches Pt–O"}, {"frequency_cm-1": 582, "symmetry": "Bu (⊥ b)", "relative_intensity": 22, "raman_active": false, "kinetic_energy": "O 91%", "motion": "stretches Pt–O and Mg–O"}, {"frequency_cm-1": 591, "symmetry": "Ag", "relative_intensity": null, "raman_active": true, "kinetic_energy": "O 100%", "motion": "stretches Pt–O"}, {"frequency_cm-1": 597, "symmetry": "Au (∥ b)", "relative_intensity": 8, "raman_active": false, "kinetic_energy": "O 91%", "motion": "stretches Pt–O"}, {"frequency_cm-1": 604, "symmetry": "Bg", "relative_intensity": null, "raman_active": true, "kinetic_energy": "O 100%", "motion": "stretches Pt–O"}, {"frequency_cm-1": 636, "symmetry": "Ag", "relative_intensity": null, "raman_active": true, "kinetic_energy": "O 100%", "motion": "stretches Pt–O"}, {"frequency_cm-1": 639, "symmetry": "Bg", "relative_intensity": null, "raman_active": true, "kinetic_energy": "O 100%", "motion": "stretches Pt–O"}]}, "ground_state": {"method": "r²SCAN", "program": "dft", "energy_above_hull_meV_per_atom": 20, "magnetic_order": "none"}, "notes_on_the_results": {"notes": ["The Born charges, as means over directions and each element's atoms, are 4.73 for Bi, 2.51 for Mg, 2.46 for Pt and −2.41 for O. A line's dipole needn't follow from the mean Born charges, since their principal values run from 1.61 to 3.31 for Pt and from −3.25 to −1.39 for O."]}, "run_times": {"this_property": ["r²SCAN DFPT Γ-point phonons, permittivity and Born charges with their ground state (20 atoms, 60 k-points, further k-points of its own for the field's response): 65 s on 16 vCPUs (AMD EPYC)."]}}